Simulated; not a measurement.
{"formula": "RbUO3", "space_group": "Pm-3m", "property": "effective masses", "method": {"name": "r²SCAN+U without spin–orbit coupling or phonons, as the bare bands' conductivity masses, averaged over each edge's carriers at 300 K", "program": "The DFT code and BoltzTraP2 26.3.1"}, "notes": ["The distance to the next band is the least at one k-point, among the states within 0.1 eV of the edge.", "The moments are held in their order, which a real crystal may have lost at 300 K. Another order, even of nearly the same energy, can halve or double a heavy mass.", "Values are capped at 50 mₑ. A heavier mass is only rough, and the interpolation's noise can make it far too light.", "These masses can depend strongly on the U, and with the same U two codes differed by a quarter in one of our tests. Real carriers in such a crystal may hop as small polarons, which are left out.", "In reality an actinide's 5f bands are much changed by spin–orbit coupling and by correlation, which are left out, so the figures for any edge that is made of them are only a rough guide.", "The remaining notes are on the crystal's structure and ground state.", "The ground state's moments on uranium are the spins alone, without the orbital moments that spin–orbit coupling brings. The real moments on uranium, and their order, may be quite different, or they may vanish.", "In our tests on UO₂, CeO₂ and CeF₃, the gap in r²SCAN+U was about 1 to 3 eV too narrow (against the measured gaps in Chen and Kaltsoyannis, J. Phys. Chem. C 126, 11426, 2022; Lukens et al., Chemical Science, 2023; and Itoh et al., Journal of Luminescence, 2009).", "With spin–orbit coupling a gap in r²SCAN+U is usually too narrow, so it needn't be nearer the real one than the gap without.", "r²SCAN+U can choose the wrong magnetic order, or give one to a crystal that really has none."], "caution": "Some of these results are doubtful; see the notes after them.", "values": {"electron_mass_mₑ": 1.9, "electron_density_of_states_mass_mₑ": 4.2, "effective_density_of_conduction_states_at_300_K_per_cm3": 2.2e+20, "distance_to_the_next_conduction_band_of_its_spin_eV": 0.0, "hole_mass_mₑ": "over 50", "hole_density_of_states_mass_mₑ": "over 50", "distance_to_the_next_valence_band_of_its_spin_eV": 0.85}, "structure": {"cell": {"a": 4.336}, "sites": [["Rb", "1a", 0, 0, 0], ["U", "1b", 0.5, 0.5, 0.5], ["O", "3c", 0, 0.5, 0.5]], "relaxed_in": "r²SCAN+U (U = 1 eV on uranium)", "starting_structure": "a measured one from the Crystallography Open Database"}, "ground_state": {"method": "r²SCAN+U", "program": "dft", "energy_above_hull_meV_per_atom": 0, "magnetic_order": "antiferromagnetic"}, "notes_on_the_results": {"notes": ["Three bands of one spin meet at the conduction bottom.", "Holes: 1400 mₑ in all directions. Their density-of-states mass, with all bands and valleys, is 56 mₑ. At the edge's own wavevector, the next band of its spin lies 1.49 eV lower. Among the states within 0.1 eV of the edge, that vertical distance falls to about 0.85 eV.", "The magnetic cell is twice as large as the crystal's primitive cell. That folds the bands, so the next band can be the same one, brought from another wavevector."], "on_the_method": {"known_error": "We have no test on magnets or on bands as narrow as its holes', whose masses depend strongly on the functional and the U, and whose real carriers often hop as small polarons."}}, "run_times": {"this_property": ["r²SCAN+U single point with band energies (10 atoms, 6×6×6 k-mesh, bands at 20 k-points, spin-polarised): 15 s on 4 vCPUs (AMD EPYC).", "r²SCAN+U single point with band energies, 4 runs (10 atoms, 6×6×6 k-mesh, spin-polarised): from 12 s (bands at 69 k-points) to 24 s (bands at 320 k-points) on 16 vCPUs (AMD EPYC), summing to 70 s.", "BoltzTraP2, band interpolation and Boltzmann transport (10 atoms, 14 bands, 166 irreducible k-points): 8 s on 4 vCPUs (AMD EPYC).", "Together these used 20 vCPU-minutes."]}}